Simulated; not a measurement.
{"formula": "Ce4Sn3Si", "space_group": "Pm", "property": "relaxed structure and formation energy", "method": {"name": "r²SCAN", "program": "dft", "known_error": "On alloys and other crystals with few anions or none in our tests, it missed measured formation enthalpies by 0.05 eV per atom and volumes by 1.5% on average. Its competing phases and elements may have used any of our builds. Put on one zero, their energies agreed within 0.13 meV per atom in nine of ten, but about one magnetic run in fifty ended in another state."}, "notes": ["A learned potential took the relaxation's first steps, and DFT finished it. No distortion of lower symmetry was looked for, except any that an order of spins or orbitals brings, so the crystal may be unstable against one.", "The hull is built from a list of measured and predicted phases of these elements, in the same method. Most of those were relaxed by a learned potential and then loosely by DFT, which in a few left the potential's cell as it was.", "The states at the Fermi level are averaged over about 0.1 eV.", "A label such as Ce1 counts that element's sites, in the structure's order.", "The formation energy is relative to fcc Ce, grey Sn and diamond Si.", "Our list of phases has no other structure of this formula, so none was compared.", "r²SCAN leaves the 4f electron of trivalent Ce at the Fermi level, which can make an insulator a metal. A partly filled 4f shell has several states in r²SCAN, and a calculation can end in one that is up to 0.1 eV per atom above the lowest. r²SCAN puts grey tin, the reference for Sn, about 0.1 eV per atom too far below white tin, the metal (against the real difference in Mehl et al., arXiv:2010.07168). So a metal's formation energy can be about 0.1 eV too high for each Sn atom, as our fit to measured intermetallics also finds, with a wide scatter. That changes its energy above the hull only where elemental Sn is a competing phase.", "r²SCAN can give a metal moments that are too large, or that the real one lacks, and can choose the wrong order.", "The moment on Ce is the spin alone, without the orbital moment, which opposes the spin and is usually larger."], "caution": "Some of these results are doubtful; see the notes after them.", "structure": {"cell": {"a": 6.281, "b": 4.298, "c": 8.734, "beta": 90.29}, "sites": [["Ce", "1a", 0, 0, 0], ["Ce", "1a", 0.2497, 0, 0.5264], ["Ce", "1b", 0.4821, 0.5, 0.8718], ["Ce", "1b", 0.7591, 0.5, 0.3817], ["Sn", "1a", 0.5284, 0, 0.1535], ["Sn", "1a", 0.7435, 0, 0.6606], ["Sn", "1b", 0.2279, 0.5, 0.2376], ["Si", "1b", 0.0169, 0.5, 0.7356]], "relaxed_in": "r²SCAN", "before_relaxation": {"source": "a calculated one from the Open Quantum Materials Database", "space_group": "Pm", "cell": {"a": 6.353, "b": 4.322, "c": 8.769, "beta": 90.29}, "sites": [["Ce", "1a", 0, 0, 0], ["Ce", "1a", 0.2519, 0, 0.5259], ["Ce", "1b", 0.4847, 0.5, 0.8696], ["Ce", "1b", 0.7614, 0.5, 0.378], ["Sn", "1a", 0.5283, 0, 0.1505], ["Sn", "1a", 0.7447, 0, 0.6574], ["Sn", "1b", 0.231, 0.5, 0.2375], ["Si", "1b", 0.0182, 0.5, 0.7355]]}}, "values": {"formation_energy_eV_per_atom": -0.751, "energy_above_hull_meV_per_atom": 37, "cohesive_energy_eV_per_atom": 4.54, "band_gap_eV": 0.0, "states_at_fermi_level_per_eV_per_atom": 0.36, "unenhanced_sommerfeld_coefficient_mJ_per_K2_per_mol_of_atoms": 0.85, "density_g_per_cm3": 6.65, "volume_Å3_per_atom": 29.48, "magnetic_order": "antiferromagnetic", "kind_of_order_is_decided_in_this_method": true, "net_moment_μB_per_formula_unit": 0.0, "dimensions_of_bonding": 3, "is_polar": true, "nearest_neighbours_Å": {"Sn–Si": 2.83, "Sn–Sn": 2.96, "Ce–Si": 3.15, "Ce–Sn": 3.21}, "neighbours": {"Ce1": "2 Si at 3.16 Å, 5 Sn at 3.26 to 3.57 Å and 2 Ce at 3.88 Å", "Ce2": "2 Si at 3.18 Å, 5 Sn at 3.31 to 3.71 Å and 6 Ce (2 at 3.96, 2 at 3.98 and 2 at 4.06 Å)", "Ce3": "2 Si at 3.15 and 3.57 Å, 5 Sn (4 at 3.28 and 1 at 3.58 Å) and 6 Ce (2 at 3.88, 2 at 3.98 and 2 at 4.05 Å)", "Ce4": "6 Sn at 3.21 to 3.56 Å, 1 Si at 3.48 Å and 4 Ce (2 at 3.96 and 2 at 4.06 Å)", "Sn1 and Sn3": "2 Sn at 2.96 Å and 7 Ce at 3.21 to 3.71 Å", "Sn2": "2 Si at 2.83 Å (99° apart) and 7 Ce at 3.25 to 3.39 Å", "Si": "2 Sn at 2.83 Å (99° apart) and 7 Ce at 3.15 to 3.57 Å"}, "lowest_mixture_of_other_formulas": [{"formula": "CeSn", "space_group": "Cmcm", "share_of_atoms": 0.562, "formation_energy_eV_per_atom": -0.797, "structure_is_by_analogy": true}, {"formula": "Ce3Si4", "space_group": "Immm", "share_of_atoms": 0.219, "formation_energy_eV_per_atom": -0.739, "structure_is_from": "Alexandria"}, {"formula": "Ce4Sn3", "space_group": "I-43d", "share_of_atoms": 0.219, "formation_energy_eV_per_atom": -0.813, "structure_is_by_analogy": true}], "energy_above_that_mixture_meV_per_atom": 37}, "notes_on_the_results": {"notes": ["One compound that might be among its lowest competing phases, Ce₅Sn₄ (structure by analogy, space group P4_12_12, with 36 atoms in its primitive cell), went uncalculated, so the energy above the hull may be too low.", "The relaxed crystal is itself among the listed phases, one from OQMD.", "In its magnetic order, a distortion shifts atoms by up to 0.02 Å, which is averaged out in the structure that is given.", "A further run with spin–orbit coupling didn't finish."]}, "run_times": {"relaxation_and_ground_state": ["The learned potential PET-MAD, first guess at the structure, which DFT may not use (8 atoms): 17 s on 4 vCPUs (AMD EPYC).", "r²SCAN single point, 10 runs (8 atoms, spin-polarised): from 4.2 min (140 k-points, light settings) to 33 min (128 k-points, light settings) on 4 vCPUs (Intel Xeon), summing to 1.8 h.", "r²SCAN single point, 16 runs (spin-polarised): from 2.2 min (16 atoms, 70 k-points, light settings) to 37 min (16 atoms, 64 k-points, light settings) on 16 vCPUs (Intel Xeon), summing to 3.6 h.", "r²SCAN relaxation, with its SCF unconverged, 3 runs (spin-polarised): from 5.8 min (8 atoms, 192 k-points) to 27 min (16 atoms, 180 k-points) on 16 vCPUs (Intel Xeon), summing to 40 min.", "r²SCAN relaxation, 2 runs (8 atoms, spin-polarised): 24 min (192 k-points, 6 steps) and 30 min (360 k-points, 4 steps) on 16 vCPUs (Intel Xeon).", "r²SCAN relaxation (16 atoms, 180 k-points, spin-polarised, 5 steps): 99 min on 32 vCPUs (Intel Xeon).", "r²SCAN single point (8 atoms, 140 k-points, light settings): 20 s on 4 vCPUs (Intel Xeon).", "r²SCAN single point, 16 runs (16 atoms, spin-polarised): from 44 s (64 k-points, light settings) to 4.5 min (180 k-points) on 16 vCPUs (Intel Xeon), summing to 23 min.", "r²SCAN relaxation, 5 runs (16 atoms, spin-polarised): from 4.2 min (72 k-points, 5 steps) to 47 min (90 k-points, 17 steps) on 16 vCPUs, summing to 99 min.", "r²SCAN single point with band energies (16 atoms, 180 k-points, bands at 252 k-points, spin-polarised): 8.0 min on 16 vCPUs (Intel Xeon).", "r²SCAN single point with density of states, stopped by an error (16 atoms, 48 k-points, 384-point k-mesh for the density of states, spin-polarised): 42 min on 16 vCPUs (Intel Xeon).", "r²SCAN single point with density of states (16 atoms, 48 k-points, 384-point k-mesh for the density of states, spin-polarised): 14 min on 32 vCPUs (AMD EPYC).", "r²SCAN+SOC single point with density of states, unfinished (16 atoms, 48 k-points, 384-point k-mesh for the density of states): 5.0 h on 16 vCPUs (Intel Xeon).", "Together these used 276 vCPU-hours."]}}